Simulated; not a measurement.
{"formula": "RbReH2Cl8", "space_group": "P-1", "property": "magnetic ground state among collinear orders", "method": {"name": "r²SCAN+rVV10", "program": "dft", "known_error": "On insulators without a U in our tests, it told rightly whether a magnet has a net moment or is an antiferromagnet in 124 of 135, missed measured ordered moments by 0.4 μB on average, and gave an order to 9 of 22 that really have none. Its competing phases and elements may have used any of our builds. Put on one zero, their energies agreed within 0.13 meV per atom in nine of ten, but about one magnetic run in fifty ended in another state."}, "notes": ["The moments are spins alone, and a site's is that within a sphere whose radius is about 0.4 of its atom's shortest bond. That holds only a third to three quarters of a 4d or 5d ion's spin.", "A label such as Cl2 counts that element's sites, in the structure's order.", "The values with spin–orbit coupling rest on a further run, with no atom moved and the spins started along c. All the others leave it out.", "Without a U, the gap in r²SCAN+rVV10 of a compound with moments on an open d shell can be several times too narrow.", "The magnetic orders were compared without spin–orbit coupling, which is strong on Re, and can change which is lowest."], "caution": "Some of these results are doubtful; see the notes after them.", "structure": {"cell": {"a": 6.012, "b": 6.017, "c": 8.885, "alpha": 76.97, "beta": 77.71, "gamma": 78}, "sites": [["Rb", "1a", 0, 0, 0], ["Re", "1b", 0, 0, 0.5], ["H", "2i", 0.4733, 0.7069, 0.2711], ["Cl", "2i", 0.0812, 0.2547, 0.6309], ["Cl", "2i", 0.1662, 0.2126, 0.2629], ["Cl", "2i", 0.3538, 0.7709, 0.5243], ["Cl", "2i", 0.5319, 0.6897, 0.1238]], "relaxed_in": "r²SCAN+rVV10", "starting_structure": "a calculated one from the Alexandria database"}, "values": {"magnetic_order": "ferromagnetic", "kind_of_order_is_decided_in_this_method": false, "net_moment_μB_per_formula_unit": 2.0, "magnetisation_T": 0.077, "site_moments_μB": {"Re": 1.21, "Cl2": 0.06}, "with_spin_orbit": {"sizes_of_spin_moments_μB": {"Re": 1.17}, "net_spin_moment_μB_per_formula_unit": 1.94}, "without_it_on_the_same_k_points": {"sizes_of_spin_moments_μB": {"Re": 1.21}, "net_spin_moment_μB_per_formula_unit": 2.0}, "list_of_orders": [{"order": "spins opposed in none of the Re–Re pairs at 6.01 Å and all at 8.88 Å", "energy_meV_per_magnetic_atom": -0.3}, {"order": "parallel spins", "energy_meV_per_magnetic_atom": 0}, {"order": "spins opposed in 1/4 of the Re–Re pairs at 6.01 Å and all at 8.88 Å", "energy_meV_per_magnetic_atom": 7.7}, {"order": "spins opposed in half of the Re–Re pairs at 6.01 Å and all at 8.88 Å", "energy_meV_per_magnetic_atom": 10.5}, {"order": "spins opposed in all of the Re–Re pairs at 6.01 Å and all at 8.88 Å", "energy_meV_per_magnetic_atom": 27}]}, "ground_state": {"method": "r²SCAN+rVV10", "program": "dft", "energy_above_hull_meV_per_atom": 30}, "notes_on_the_results": {"notes": ["By their coarse meshes of k-points, the list's energies can be several meV off.", "The magnetic order is undecided, since the lowest states are too close to rank with confidence. One of them has opposed spins and no net moment, and the values are for another.", "No state is clearly lower than this one, of those found from 14 collinear starts. The list's distances and energies, per Re, are from rougher runs with fewer k-points, on the structure relaxed from parallel spins. With the full k-points, and relaxed only where that promised a gain, the best other state lies 0.2 meV per Re lower. That is so slight that parallel spins are shown by convention. The list leaves out further states, from +10.7 up."]}}